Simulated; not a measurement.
{"formula": "Ba5SiBi2", "space_group": "Pnma", "property": "electric field gradients and quadrupole couplings", "method": {"name": "r²SCAN+rVV10", "program": "dft", "known_error": "In our tests on 74 crystals, 83 quadrupole couplings of various elements lay typically 10% from the measured ones, and within 25% four times in five, though small ones can be far off."}, "notes": ["The gradients are for atoms at rest. Vzz is the tensor's principal value of largest size. A coupling is the size of eQVzz/h, for the isotope's tabulated quadrupole moment Q (Stone, IAEA, INDC(NDS)-0833, 2021, and for Bi arXiv:2503.19488). A site's number counts its element's sites in the structure's order. The gradients are calculated with harder PAW data than usual, which can change the gradients at elements other than Bi by about a tenth.", "Spin–orbit coupling is left out, which can move the gradients at and beside Bi. In our tests it moved some heavy elements' by next to nothing, and Bi's in Bi₂Se₃ by over half.", "The remaining notes are on the crystal's structure and ground state.", "Without spin–orbit coupling, the gap in r²SCAN+rVV10 of a compound of Pb, Bi or Po can be far wider than the real one, as it is in PbTe and Bi₂Te₃.", "With spin–orbit coupling a gap in r²SCAN+rVV10 is usually too narrow, so it needn't be nearer the real one than the gap without."], "caution": "Some of these results are doubtful; see the notes after them.", "values": {"sites": {"Ba1": {"Vzz_1e21_V_per_m2": 11.5, "asymmetry": 0.02, "isotope": "137Ba", "quadrupole_coupling_size_MHz": 65.7, "highest_NQR_line_MHz": 32.8}, "Ba2": {"Vzz_1e21_V_per_m2": 6.14, "asymmetry": 0.05, "isotope": "137Ba", "quadrupole_coupling_size_MHz": 35.0, "highest_NQR_line_MHz": 17.5}, "Ba3": {"Vzz_1e21_V_per_m2": 4.93, "asymmetry": 0.96, "isotope": "137Ba", "quadrupole_coupling_size_MHz": 28.1, "highest_NQR_line_MHz": 16.1}, "Ba4": {"Vzz_1e21_V_per_m2": -6.27, "asymmetry": 0.29, "isotope": "137Ba", "quadrupole_coupling_size_MHz": 35.8, "highest_NQR_line_MHz": 18.1}, "Si": {"Vzz_1e21_V_per_m2": 1.8, "asymmetry": 0.63}, "Bi": {"Vzz_1e21_V_per_m2": 10.4, "asymmetry": 0.86, "Vzz_axis": "at 86° to its shortest bond (to Ba)", "isotope": "209Bi", "quadrupole_coupling_size_MHz": 106, "highest_NQR_line_MHz": 16.6}}}, "structure": {"cell": {"a": 14.158, "b": 10.517, "c": 8.969}, "sites": [["Ba", "4c", 0, 0.25, 0.0594], ["Ba", "4c", 0.2002, 0.25, 0.6472], ["Ba", "4c", 0.2846, 0.25, 0.1695], ["Ba", "8d", 0.074, 0.5264, 0.3195], ["Si", "4c", 0.0112, 0.25, 0.4405], ["Bi", "8d", 0.1684, 0.006, 0.9367]], "relaxed_in": "r²SCAN+rVV10", "starting_structure": "a guess, made by putting other elements into another crystal's structure, and relaxing or resizing it with learned potentials"}, "ground_state": {"method": "r²SCAN+rVV10", "program": "dft", "energy_above_hull_meV_per_atom": 0, "magnetic_order": "none"}, "notes_on_the_results": {"notes": ["By Löwdin's projections, Bi's p orbital along the axis of Vzz holds 1.31 electrons, and the two across it 1.32 each on average. These counts move charge from anions to cations, so they compare only between sites with like neighbours, and to about 0.03 electron. In our tests an imbalance of under 0.2 electron followed the gradient poorly.", "Where the asymmetry is near 1, Vzz's sign and axis say little.", "The remaining notes are on the crystal's structure and ground state.", "The ground state's band edges weren't searched for again with spin–orbit coupling, so its gap with that may be too wide."]}, "run_times": {"this_property": ["r²SCAN+rVV10 single point with electric field gradients (32 atoms, 36 k-points, 800 eV cutoff): 2.1 min on 16 vCPUs (AMD EPYC).", "r²SCAN+rVV10 single point (32 atoms, 36 k-points): 50 s on 16 vCPUs (AMD EPYC).", "Together these used 46 vCPU-minutes."]}}